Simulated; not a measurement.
{"formula": "BaGaBi2", "space_group": "C2/c", "property": "Bader charges", "method": {"name": "r²SCAN+rVV10, with Bader's analysis of the density", "program": "our DFT code", "known_error": "In our tests on over 100 crystals, our DFT code's and VASP's mean charges of an element differed by 0.01 e in the median, and by about 0.3 e at most, in perchlorates, where our DFT code's match a calculation with all the electrons."}, "notes": ["A Bader charge is not an oxidation state: in a salt it's usually smaller, and in an alloy it also counts how the atoms share the space.", "Our own script averages the atoms' charges, and gives any maximum of the density on a bond between two like atoms of a non-metal or metalloid to those atoms.", "Electrons between the atoms, as in an electride, count as an atom's unless the density has a maximum there.", "The values leave out spin–orbit coupling."], "structure": {"cell": {"a": 6.767, "b": 13.019, "c": 6.726, "beta": 118.47}, "sites": [["Ba", "4e", 0, 0.1373, 0.25], ["Ga", "4e", 0, 0.7259, 0.25], ["Bi", "8f", 0.1908, 0.3916, 0.1434]], "relaxed_in": "r²SCAN+rVV10", "starting_structure": "a calculated one from the Alexandria database"}, "values": {"mean_charges_e": {"Ba": 1.26, "Ga": -0.1, "Bi": -0.58}, "mean_basin_volumes_Å3": {"Ba": 29.3, "Ga": 22.2, "Bi": 39.3}}, "ground_state": {"method": "r²SCAN+rVV10", "program": "our DFT code", "energy_above_hull_meV_per_atom": 49, "magnetic_order": "none"}, "run_times": {"this_property": ["Our DFT code, r²SCAN+rVV10 single point with Bader charges (8 atoms, 336 k-points): 15 s on 16 vCPUs (AMD EPYC)."]}}